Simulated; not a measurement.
{"formula": "RuIr3O8", "space_group": "Immm", "property": "dilute substitutional solute", "of": {"solute": "Cu"}, "method": {"name": "r²SCAN supercell, relaxed in a fixed cell and corrected for its strain", "program": "dft", "known_error": "In pure non-magnetic metals, plain r²SCAN missed 22 measured heats of solution by 0.13 eV on average and up to 0.5, 32 changes of volume by 0.6 Å³ and up to 3.8, with transition metals' the worst, and 18 bindings with a vacancy by 0.07 eV and up to 0.2, and all three heats at saturation were 0.3 to 0.7 eV too high; no compound was checked; no magnet was checked in this functional."}, "notes": ["One atom of Cu took the place of one of Ru or Ir or O in a ferromagnetic supercell of 96 atoms that repeats every 11.0 Å, and the atoms were relaxed in the fixed cell. Each of six unlike sites was calculated.", "No site between the atoms was calculated. Each relaxation kept its starting symmetry, so a lower form with less would have been missed. Zero-point motion and the entropy of vibrations are left out.", "An element's sites are numbered in the order in which the structure lists them.", "The values leave out spin–orbit coupling.", "The remaining notes are on the crystal's structure and ground state.", "Without a U, r²SCAN can turn an insulating oxide or halide with moments into a metal.", "The magnetic orders were compared without spin–orbit coupling, which is strong on Ru, and can change which is lowest.", "r²SCAN can give a metal moments that are too large, or that the real one lacks, and can choose the wrong order."], "structure": {"cell": {"a": 6.301, "b": 6.342, "c": 6.346}, "sites": [["Ru", "2a", 0, 0, 0], ["Ir", "2b", 0, 0.5, 0.5], ["Ir", "4f", 0.2509, 0.5, 0], ["O", "4i", 0, 0, 0.3077], ["O", "4j", 0.5, 0, 0.3081], ["O", "8n", 0.2493, 0.1918, 0]], "relaxed_in": "r²SCAN", "starting_structure": "an ordered model of a disordered alloy, made by putting other elements into a structure from the Materials Project or the Crystallography Open Database and relaxing it with the learned potential PET-OMat"}, "values": {"replaces": "Ru", "heat_of_solution_from_its_element_eV": 0.31, "chemical_potential_of_the_replaced_atom_for_that_heat_from_its_element_eV": -1.47, "heat_of_solution_at_saturation_eV": 0.75, "change_of_volume_Å3_per_solute_atom": -1.1, "solute_moment_μB": -0.8}, "ground_state": {"method": "r²SCAN", "program": "dft", "energy_above_hull_meV_per_atom": 0, "magnetic_order": "ferromagnetic"}, "notes_on_the_results": {"notes": ["Its heat of solution on Ru is 0.31 eV, counted from fcc Cu (space group Fm-3m). That is for the growth of the host that favours the solute most, with a chemical potential, counted from the element at 0 K, of −1.47 eV for Ru, in equilibrium with O₂ gas at 1000 K and 1 bar and solid IrO₂ from the Materials Project. It would be 0.36 eV on Ir2, 0.45 eV on Ir1, 5.21 eV on O1, 5.29 eV on O2 and 5.34 eV on O3, in the growth that favours each. So those differences aren't site preferences. In a growth in which the host is poorest in Ru, the Cu prefers the site of Ru to that of Ir2 by 0.05 eV. In a growth in which the host is poorest in Ir, the Cu prefers the site of Ru to that of Ir2 by 0.03 eV. In a growth in which the host is poorest in O, the Cu prefers the site of Ru to that of Ir2 by 0.03 eV. At saturation the heat on Ru is 0.75 eV, with chemical potentials, counted from the elements at 0 K, of −0.44 eV for Cu and −1.47 eV for Ru, in equilibrium with O₂ gas at 1000 K and 1 bar, solid IrO₂ from the Materials Project and solid CuO from the Materials Project. The higher that is, the less dissolves.", "Relaxing moves the nearest atoms: 6 O by 0.03 Å outwards on average. By the cell's stress and the host's bulk modulus, each atom of Cu would shrink the crystal by 1.1 Å³, or 11% of a mean atom's volume. The Cu has a moment of 0.82 μB, against the host's. It changes the crystal's net moment by −3.62 μB. The supercell loses most of its net moment, so a lone defect's effect on the moment may be very different."]}, "run_times": {"this_property": ["Choice of a supercell: 3 s on 16 vCPUs (AMD EPYC).", "r²SCAN single point, 17 runs (spin-polarised): from 22 s (12 atoms, 1,536 k-points) to 7.6 min (96 atoms, 192 k-points) on 16 vCPUs (AMD EPYC), summing to 55 min.", "r²SCAN single point, 4 runs (96 atoms, 192 k-points, spin-polarised): 6.9 to 12 min each on 32 vCPUs (AMD EPYC), summing to 36 min.", "r²SCAN relaxation in a fixed cell, 12 runs (96 atoms, 3×3×3 k-mesh, spin-polarised): from 2.1 min (5 steps) to 7.9 min (8 steps) on 16 vCPUs (AMD EPYC), summing to 50 min.", "Together these used 47 vCPU-hours.", "Its runs, timed or not, include those on the perfect crystal, but not any shared ones behind its elements' energies and its competing phases."]}}